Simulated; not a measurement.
{"film": "amorphous In–Ga–Zn oxide (In:Ga:Zn = 2:1:2)", "defect": "one added H", "series": "Added H atoms in amorphous In–Ga–Zn oxide (In:Ga:Zn = 2:1:2), from site to site", "method": "Plane-wave PAW DFT in our DFT code, at the one k-point (¼, ¼, ¼) and at the film's own fixed lattice. r²SCAN found the structures, with the middle of a smooth cutoff at 330 eV in the searches and then at 540 eV. HSE06, DD-PBE0 and HISS are single points at those structures, at 510 eV. DD-PBE0 has 1/ε∞ = 0.265 of exact exchange, by the film's calculated ε∞, and HISS is a double range-separated hybrid. An even number of electrons was relaxed without spin, and then tested for a lower magnetic state in r²SCAN, but in the hybrids only at saddles with a narrow gap. \"HSE06, relaxed\" is no single point, but has each structure converged again in HSE06. At each charge DFT relaxed starting structures about the site, and for a full shell that stayed there a learned potential proposed more. The lowest form at the site was taken, which needn't be the lowest in the cell. Where hops were searched, it then settled, step by step, into any lower minimum that it reaches with its electrons kept, either over less than 0.2 eV or, if that minimum is no hop away, by a way no higher than its lowest hop. Values are for the settled form unless they say otherwise. H was searched throughout one sphere, of radius 3.5 Å about an O, so its forms lie at different places. At +1 it's a hydroxyl. At −1 it was searched as H⁻ on metal, and separately as a hydroxyl beside two electrons that metals trap within 4.2 Å of the H, and a level takes the lower of those in each method unless it says otherwise. That second search mostly began by drawing two metals together as the O between them made way. It had no learned potential, hops or settling, so how fast its form arises is unknown, and charge 0 wasn't started from it. A hop moves an O or H by over 1.5 Å to another site, or changes what an H is bonded to. It keeps any trapped electrons at every minimum and saddle on its way, and in r²SCAN has a barrier back of at least 0.15 eV. Its barrier is r²SCAN's highest saddle over the start, with no zero-point energy or correction for images. Where it has several, those within 0.1 eV of that one were tested too, and some lower ones, as where its prefactor is large. Its rate adds the waiting time over any of them that lengthens the wait by a quarter or more in some method. An untested one may still be the slowest. A rate is along that one way, and counts no time in any minimum but the start. A hop's end may fall further. A single hop may be undone, so these aren't the activation energies of diffusion. Climbing-image nudged elastic bands (NEBs) ran towards the likeliest neighbouring minima. A saddle was sought at each hump, and any that converged was relaxed down both sides, until saddles, or NEBs with no hump, joined the two ends, or a few rounds had run. The lowest hops found are given, with each sort of end in turn. Rates are from harmonic transition-state theory with quantum modes and no thermal expansion, times Skodje and Truhlar's tunnelling factor for a parabolic barrier. A prefactor is one saddle's rate divided by exp(−barrier/kT), so it includes the zero-point energy, which the barrier leaves out. Every method's rate has r²SCAN's prefactor, in which any other mode within 15 cm⁻¹ of zero counts as 15. The modes are the whole cell's, at the lower cutoff. Structures and charges are r²SCAN's. In, Ga and Zn count as bonded to O within 2.65, 2.35 and 2.5 Å, and to H within 2.45, 2.2 and 2.25. A bond to O is broken or made if it passes that by 0.15 Å on both sides. Coordinates are in Å from the O, the vacant site, the H or the middle of two H.", "film's_making": "The film is modelled by 7 cubic, periodic and stoichiometric cells of 161 atoms, with no surface and no hydrogen of their own. A learned potential cooled each from a melt, at 10 K/ps from 1,900 to 700 K, at no pressure. 1 more of this film's cells was dropped for beginning to crystallise. r²SCAN relaxed the cells to zero pressure, though a cube keeps a shear stress of about 1 GPa, and aged them: it put a vacancy (neutral, and +2) or a proton at each O, or a hydride beside each metal atom, relaxed, undid that and relaxed again, and kept any form that was over 0.04 eV lower with no O–O or metal–metal bond. A wider search can still find lower ones. A sputtered or ALD film isn't made so, and its structure may differ.", "known_errors": "At 34 sites r²SCAN's search was repeated with twice the effort and another seed. Of their 50 lowest barriers, 37 stayed within 0.05 eV. The rest moved by a median of 24%, and three several-fold, mostly as the defect began in another form. At the full cutoff and with opposite finite differences, 12 hops' r²SCAN prefactors moved by 0.08 of a decade (root mean square; 20%), but the harmonic approximation itself wasn't tested. Converged again in cells eight times as large, in r²SCAN at the lower cutoff, 61 barriers moved by 0.10 eV (root mean square; 12% of their mean), and most where the defect rearranges the film widely. Nine more had saddles whose filled level lay over r²SCAN's conduction edge or within 0.3 eV of it, and at least four of those ionised. Even with their electrons kept at the defect, the nine fell by 25% on average (17% in HSE06 at those structures), and two by over 75%. At the same structures, 31 r²SCAN barriers differed in VASP by 0.05 eV (root mean square; 6%). Against the RPA at the same structures, 36 barriers of defects with H were on average 12% lower in r²SCAN, and 7 to 8% in HSE06 and DD-PBE0, while HISS's scattered by 12%. For 24 of bare vacancies, the root mean square difference was 5% in HSE06 and DD-PBE0, 10% in r²SCAN and 14% in HISS. ", "lab_check": "We found no measurement of single hops in a film, or of H⁻'s, so only H⁺'s long-range diffusion was tested. For H⁺ in crystalline In₂O₃, HSE06's diffusivity at 450 °C was 6 times the measured one, within our bar of 30 times, but its activation energy was 44% (0.21 eV) too high, which misses our bar of 25%. In amorphous InGaZnO₄, HSE06's diffusivity (a geometric mean of eight cells) was off from four measured ones by a factor of 12 (from the logarithms' root mean square), within the bar of 30, being about 12 times too low at 100 °C and 19 times too high at 400. Its activation energy was 54% (0.44 eV) over the slope through those four, which misses the bar of 25%, and the other methods' were 46 to 68% over. The search was widened after the first comparison, in which HSE06 had a factor of 14 and 61%. The four are from one study, by way of a later paper's figure, of films rich in H whose ratio we took to be 1:1:1, and don't lie on one line: deuterium's slope up to 200 °C is 0.89 eV, and H's from 300 °C is 1.29. In crystalline ZnO, where we set no bar as measured slopes disagree, HSE06's diffusivity at 300 °C was about 85 times two measured ones, which traps may lower. Models of films' anneals and transistors' drift that were built on like calculations have missed their tests against measurements.", "cell": {"atoms": "In28 Ga14 Zn28 O91", "side_Å": 12.76, "film's_density_g/cm³": 6.03}, "site": "cell 5, site 159, an O that was chosen at random, apart from its cell's others", "charges": [{"charge": "+1", "start": {"hydrogen_is": "a hydroxyl", "hydrogen": [{"nearest_O_Å": 0.98, "next_O_Å": 1.82, "between_those_O_Å": 2.65, "nearest_O's_metals": "In at 2.13 Å (6 O), In at 2.14 Å (6 O)", "Bader_charge_e": 0.6}]}, "search": "49 relaxations at neighbouring places, 64 NEBs and 71 saddles", "hops": [{"hop": "the proton moves to another O", "saddles_on_the_way": 3, "H_moves_Å": [3.91], "film's_change": {"furthest_move": "O by 1.54 Å", "move_over_0.5_Å": "5 O and 1 In", "bonds_broken": "4 In–O and 2 Zn–O", "bonds_made": "3 In–O, 2 Ga–O and 1 Zn–O"}, "saddle": {"its_unstable_mode_moves_most": "H", "hydrogen": [{"nearest_O_Å": 1.119, "next_O_Å": 1.29, "between_those_O_Å": 2.38, "nearest_O's_metals": "Ga at 1.91 Å (5 O), Zn at 1.95 Å (4 O), Zn at 2.04 Å (4 O)", "Bader_charge_e": 0.61}], "atoms_within_3.5_Å_of_the_moving_H_xyz": "H 0.00 0.00 0.00; O 0.74 -0.49 0.68; O -0.88 0.83 -0.45; Zn 1.51 1.36 0.34; Ga -0.41 -0.01 2.13; In -2.23 -0.77 -0.66; O 1.51 1.09 -1.68; O -1.85 -1.08 1.49; Ga 0.48 -0.25 -2.63; Zn 2.14 -1.78 0.26; O -0.94 -1.39 -2.25; O 1.07 1.51 2.29; O -1.56 1.55 2.34; In -2.14 2.42 0.21; O 2.07 -1.94 -1.65; Zn 0.04 2.49 -2.17", "imaginary_wavenumber_cm⁻¹": 484}, "end": {"hydrogen_is": "a hydroxyl", "hydrogen": [{"nearest_O_Å": 0.969, "next_O_Å": 2.35, "between_those_O_Å": 2.52, "nearest_O's_metals": "Zn at 1.99 Å (4 O), Ga at 2.05 Å (6 O), Zn at 2.08 Å (5 O)", "Bader_charge_e": 0.57}]}, "end_over_the_start_eV": {"r²SCAN": 0.57, "HSE06": 0.55, "DD-PBE0": 0.56, "HISS": 0.67, "HSE06, relaxed": 0.55}, "barrier_eV": {"r²SCAN": 1.0, "HSE06": 1.04, "DD-PBE0": 1.07, "HISS": 1.3, "HSE06, relaxed": 1.04}, "barrier's_range_across_methods": {"eV": 0.3, "percent_of_their_mean": 27}, "zero-point_change_eV": -0.15, "other_saddles_that_slow_it": [{"over_r²SCAN's_highest_eV": {"r²SCAN": -0.08, "HSE06": -0.1, "DD-PBE0": -0.11, "HISS": -0.18}, "imaginary_wavenumber_cm⁻¹": 73, "zero-point_change_eV": -0.04, "prefactor_THz": {"100 °C": 7.7, "250 °C": 6.2, "400 °C": 5.5}}], "rates": {"100 °C": {"prefactor_THz": 210.0, "log10_of_the_rate_per_second": {"r²SCAN": 0.3, "HSE06": 0.0, "DD-PBE0": -0.4, "HISS": -3.2, "HSE06, relaxed": -0.1}, "range_in_decades": 3.6, "H's_rate_over_D's": 1.6}, "250 °C": {"prefactor_THz": 72.0, "log10_of_the_rate_per_second": {"r²SCAN": 3.8, "HSE06": 3.5, "DD-PBE0": 3.2, "HISS": 1.3, "HSE06, relaxed": 3.5}, "range_in_decades": 2.5, "H's_rate_over_D's": 1.4}, "400 °C": {"prefactor_THz": 41.0, "log10_of_the_rate_per_second": {"r²SCAN": 5.7, "HSE06": 5.5, "DD-PBE0": 5.3, "HISS": 3.8, "HSE06, relaxed": 5.5}, "range_in_decades": 1.9, "H's_rate_over_D's": 1.3}}, "notes": ["Its rates, and H's over D's (in r²SCAN), count the other saddle given too, while the barrier and the prefactor beside them are those of r²SCAN's highest alone. A height over it is from single points at both saddles, as the search left them, with spin tested only at a narrow gap. Relaxed HSE06 takes HSE06's."]}, {"hop": "the proton moves to another O", "saddles_on_the_way": 4, "H_moves_Å": [2.96], "film's_change": {"furthest_move": "Zn by 1.65 Å", "move_over_0.5_Å": "3 Zn, 7 O and 2 In", "bonds_broken": "6 In–O, 1 Ga–O and 6 Zn–O", "bonds_made": "4 In–O, 2 Ga–O and 3 Zn–O"}, "saddle": {"its_unstable_mode_moves_most": "H", "hydrogen": [{"nearest_O_Å": 1.153, "next_O_Å": 1.33, "between_those_O_Å": 2.46, "nearest_O's_metals": "Zn at 2.05 Å (4 O), Zn at 2.05 Å (4 O), In at 2.34 Å (7 O), In at 2.36 Å (6 O)", "Bader_charge_e": 0.58}], "atoms_within_3.5_Å_of_the_moving_H_xyz": "H 0.00 0.00 0.00; O -0.42 0.88 -0.61; O 0.30 -0.88 0.95; Zn 1.47 0.60 -1.35; In -1.18 0.64 1.59; Zn -1.98 -0.02 -1.58; O -2.42 -0.90 0.27; O 0.61 1.82 1.82; O 0.70 -0.84 -2.44; In -0.97 -2.60 0.53; O 2.70 -0.86 -0.61; Zn 2.56 -0.69 1.37; Ga 1.78 -2.25 -1.52; O 0.27 -3.23 -1.05; In -1.64 2.90 -0.69", "imaginary_wavenumber_cm⁻¹": 770}, "end": {"hydrogen_is": "a hydroxyl", "hydrogen": [{"nearest_O_Å": 0.975, "next_O_Å": 2.08, "between_those_O_Å": 2.71, "nearest_O's_metals": "Zn at 2.03 Å (4 O), In at 2.22 Å (6 O), In at 2.25 Å (7 O)", "Bader_charge_e": 0.58}]}, "end_over_the_start_eV": {"r²SCAN": 0.77, "HSE06": 0.77, "DD-PBE0": 0.79, "HISS": 0.92, "HSE06, relaxed": 0.77}, "barrier_eV": {"r²SCAN": 1.73, "HSE06": 1.68, "DD-PBE0": 1.71, "HISS": 1.86, "HSE06, relaxed": 1.69}, "barrier's_range_across_methods": {"eV": 0.18, "percent_of_their_mean": 10}, "zero-point_change_eV": -0.12, "rates": {"100 °C": {"prefactor_THz": 36.0, "log10_of_the_rate_per_second": {"r²SCAN": -9.8, "HSE06": -9.2, "DD-PBE0": -9.5, "HISS": -11.6, "HSE06, relaxed": -9.2}, "range_in_decades": 2.5, "H's_rate_over_D's": 3.2}, "250 °C": {"prefactor_THz": 14.0, "log10_of_the_rate_per_second": {"r²SCAN": -3.5, "HSE06": -3.1, "DD-PBE0": -3.3, "HISS": -4.8, "HSE06, relaxed": -3.1}, "range_in_decades": 1.8, "H's_rate_over_D's": 2.4}, "400 °C": {"prefactor_THz": 8.4, "log10_of_the_rate_per_second": {"r²SCAN": 0.0, "HSE06": 0.3, "DD-PBE0": 0.1, "HISS": -1.0, "HSE06, relaxed": 0.3}, "range_in_decades": 1.4, "H's_rate_over_D's": 2.0}}}], "notes": ["The search ended while the defect was still finding lower forms, so few of this one's hops were tried."]}, {"charge": "−1", "start": {"hydrogen_is": "H on metal", "hydrogen": [{"nearest_O_Å": 2.564, "its_metals": "Zn at 1.67 Å (3 O), Zn at 1.68 Å (4 O)", "Bader_charge_e": -0.41}]}, "search": "22 relaxations at neighbouring places, 15 NEBs and 16 saddles", "ionising": "It can give electrons to the conduction band, as it becomes a hydroxyl. In r²SCAN the lowest such way found has its top 0.93 eV over the start. That is only an upper bound, and has no rate, since the band lies well over its true edge at this k-point.", "hops": [{"hop": "H moves among the metals", "saddles_on_the_way": 1, "H_moves_Å": [3.36], "film's_change": {"furthest_move": "O by 1.06 Å", "move_over_0.5_Å": "1 O and 2 Zn", "bonds_broken": "1 In–O and 2 Zn–O", "bonds_made": "1 Ga–O and 2 Zn–O"}, "saddle": {"its_unstable_mode_moves_most": "H", "hydrogen": [{"nearest_O_Å": 2.405, "its_metals": "Zn at 1.95 Å (4 O), In at 1.98 Å (5 O), In at 2.39 Å (5 O)", "Bader_charge_e": -0.46}], "atoms_within_3.5_Å_of_the_moving_H_xyz": "H 0.00 0.00 0.00; Zn -0.83 -1.66 -0.61; In 1.73 0.12 -0.94; In 0.92 1.59 1.53; O 0.99 2.13 -0.52; O -1.61 -1.27 1.26; O 1.15 -1.96 -0.92; O 2.68 0.46 0.98; O -1.01 1.68 2.33; In -2.67 0.47 1.59; O -3.12 0.76 -0.39; Zn 1.54 -2.94 0.71; O -1.03 -1.92 -2.66", "imaginary_wavenumber_cm⁻¹": 300}, "end": {"hydrogen_is": "H on metal", "hydrogen": [{"nearest_O_Å": 2.473, "its_metals": "In at 1.82 Å (5 O), In at 2.32 Å (5 O)", "Bader_charge_e": -0.44}]}, "end_over_the_start_eV": {"r²SCAN": 0.18, "HSE06": 0.17, "DD-PBE0": 0.17, "HISS": 0.24, "HSE06, relaxed": 0.18}, "barrier_eV": {"r²SCAN": 0.76, "HSE06": 0.84, "DD-PBE0": 0.86, "HISS": 1.0, "HSE06, relaxed": 0.86}, "barrier's_range_across_methods": {"eV": 0.24, "percent_of_their_mean": 28}, "zero-point_change_eV": -0.08, "rates": {"100 °C": {"prefactor_THz": 26.0, "log10_of_the_rate_per_second": {"r²SCAN": 3.1, "HSE06": 2.0, "DD-PBE0": 1.8, "HISS": -0.1, "HSE06, relaxed": 1.8}, "range_in_decades": 3.2, "H's_rate_over_D's": 1.8}, "250 °C": {"prefactor_THz": 16.0, "log10_of_the_rate_per_second": {"r²SCAN": 5.9, "HSE06": 5.1, "DD-PBE0": 4.9, "HISS": 3.6, "HSE06, relaxed": 4.9}, "range_in_decades": 2.3, "H's_rate_over_D's": 1.5}, "400 °C": {"prefactor_THz": 13.0, "log10_of_the_rate_per_second": {"r²SCAN": 7.4, "HSE06": 6.8, "DD-PBE0": 6.7, "HISS": 5.6, "HSE06, relaxed": 6.7}, "range_in_decades": 1.8, "H's_rate_over_D's": 1.4}}}, {"hop": "H moves among the metals", "saddles_on_the_way": 4, "H_moves_Å": [3.08], "film's_change": {"furthest_move": "Zn by 0.80 Å", "move_over_0.5_Å": "3 Zn and 2 O", "bonds_broken": "1 In–O, 1 Ga–O and 2 Zn–O", "bonds_made": "1 In–O and 2 Zn–O"}, "saddle": {"its_unstable_mode_moves_most": "H", "hydrogen": [{"nearest_O_Å": 2.367, "its_metals": "Zn at 1.80 Å (3 O), In at 2.26 Å (5 O)", "Bader_charge_e": -0.46}], "atoms_within_3.5_Å_of_the_moving_H_xyz": "H 0.00 0.00 0.00; Zn -1.54 0.79 -0.50; In 0.64 -1.07 -1.88; O -1.54 -0.83 -1.59; O -0.29 2.41 -0.03; O 0.80 0.10 2.29; Ga 0.15 1.74 1.75; O 1.93 -1.95 -0.41; O 0.94 1.09 -2.39; Ga 1.30 2.35 -1.10; In 2.00 -1.52 1.68; Zn -2.36 -2.34 -0.67; O 2.80 2.01 -0.14", "imaginary_wavenumber_cm⁻¹": 205}, "end": {"hydrogen_is": "H on metal", "hydrogen": [{"nearest_O_Å": 2.484, "its_metals": "In at 1.80 Å (5 O)", "Bader_charge_e": -0.42}]}, "end_over_the_start_eV": {"r²SCAN": 0.54, "HSE06": 0.57, "DD-PBE0": 0.57, "HISS": 0.63, "HSE06, relaxed": 0.58}, "barrier_eV": {"r²SCAN": 0.81, "HSE06": 0.84, "DD-PBE0": 0.85, "HISS": 0.93, "HSE06, relaxed": 0.85}, "barrier's_range_across_methods": {"eV": 0.12, "percent_of_their_mean": 14}, "zero-point_change_eV": -0.06, "rates": {"100 °C": {"prefactor_THz": 20.0, "log10_of_the_rate_per_second": {"r²SCAN": 2.4, "HSE06": 1.9, "DD-PBE0": 1.8, "HISS": 0.8, "HSE06, relaxed": 1.8}, "range_in_decades": 1.6, "H's_rate_over_D's": 1.7}, "250 °C": {"prefactor_THz": 14.0, "log10_of_the_rate_per_second": {"r²SCAN": 5.3, "HSE06": 5.0, "DD-PBE0": 4.9, "HISS": 4.2, "HSE06, relaxed": 4.9}, "range_in_decades": 1.1, "H's_rate_over_D's": 1.4}, "400 °C": {"prefactor_THz": 11.0, "log10_of_the_rate_per_second": {"r²SCAN": 7.0, "HSE06": 6.7, "DD-PBE0": 6.7, "HISS": 6.1, "HSE06, relaxed": 6.7}, "range_in_decades": 0.9, "H's_rate_over_D's": 1.3}}}]}], "note_on_the_runs": "A run of rough relaxations has up to four, with the time of all and the steps of the longest.", "run_times": ["rough r²SCAN relaxations of a search, in our DFT code, 15 runs (162 atoms): 210 to 1,211 s each on 4 vCPUs (AMD EPYC, Intel Xeon).", "rough r²SCAN bands, with their saddles and descents, in our DFT code, 79 runs (162 atoms): 108 to 3,434 s each on 8 vCPUs (AMD EPYC, AMD EPYC 9755, Intel Xeon).", "rough r²SCAN relaxations of a search, in our DFT code, 7 runs (162 atoms): 301 to 572 s each on 8 vCPUs (AMD EPYC).", "r²SCAN saddle search and single point, in our DFT code, 5 runs (162 atoms): 187 to 549 s each on 8 vCPUs (AMD EPYC).", "single points in HSE06, DD-PBE0, HISS, with the search for lower states, in our DFT code, 4 runs (162 atoms): 44 to 55 s each on one H100.", "HSE06 saddle search and single point, in our DFT code, 2 runs (162 atoms): 32 to 34 s each on one H100.", "r²SCAN relaxation and single point, in our DFT code, 4 runs (162 atoms): 227 to 621 s each on 8 vCPUs (AMD EPYC, Intel Xeon).", "HSE06 relaxation and single point, in our DFT code, 2 runs (162 atoms): 25 to 29 s each on one H100.", "the whole cell's rough r²SCAN force constants, by finite differences, in our DFT code, 4 runs (162 atoms): 181 to 204 s each on one H100.", "single points in HSE06, DD-PBE0, HISS, with the search for lower states, in our DFT code, 4 runs (162 atoms): 38 to 61 s each on one H200.", "HSE06 saddle search and single point, in our DFT code, 2 runs (162 atoms): 26 s each on one H200.", "HSE06 relaxation and single point, in our DFT code, 2 runs (162 atoms): 19 to 20 s each on one H200.", "the whole cell's rough r²SCAN force constants, by finite differences, in our DFT code, 3 runs (162 atoms): 158 to 191 s each on one H200.", "single points in r²SCAN, HSE06, DD-PBE0, HISS, with the search for lower states, in our DFT code, 2 runs (162 atoms): 42 to 50 s each on one H100."]}